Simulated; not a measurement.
{"formula": "W2MoSe2S4", "space_group": "P-6m2", "property": "Pockels effect", "method": {"name": "r²SCAN perturbation theory for χ⁽²⁾, the Raman tensors and the Born charges, and r²SCAN+rVV10 finite displacements for the vibrations at Γ, in a clamped cell at 0 K and at low optical frequency", "program": "The DFT code, with our own scripts for combining those by Veithen, Gonze and Ghosez's formula", "known_error": "In our tests on three crystals whose gaps in r²SCAN are under 1.5 eV, CdSe's r was 0.9 times the measured one, GaAs's 1.4 times, and CuCl's had the wrong sign."}, "notes": ["r is in Voigt's notation, with x along a and z along c. Symmetry gives the entries that aren't listed, and all change sign in the inverted crystal.", "Each largest value is over all polarisations of the light and directions of the field. The field's sense, which isn't given, is the one that makes r positive, and its parts' signs follow that.", "A field E changes the refractive index n by −n³rE/2.", "The values leave out spin–orbit coupling.", "The remaining notes are on the crystal's structure and ground state.", "The gap in r²SCAN+rVV10 is typically 20 to 30% too narrow, by our tests."], "caution": "The crystal's structure or ground state is in some doubt; see the notes after the results.", "values": {"largest_r_pm_per_V": 0.42, "largest_n3r_pm_per_V": 21.6, "largest_n3r_over_the_permittivity_along_the_field_pm_per_V": 1.6, "of_the_largest_r": {"light_polarised": "along a", "field": "at θ = 90° from z and φ = 90° from x", "electrons_part_pm_per_V": 0.43, "ions_part_pm_per_V": -0.01, "clamped_permittivity_along_the_field": 14.0, "vibrations_that_give_most": [{"frequency_cm-1": 294, "part_pm_per_V": -0.04, "kinetic_energy": "62% on Mo and 38% on Se"}, {"frequency_cm-1": 350, "part_pm_per_V": 0.03, "kinetic_energy": "74% on S and 26% on W"}]}, "of_the_largest_n3r_over_the_permittivity": {"light_polarised": "along a", "field": "at θ = 49° from z and φ = 90° from x", "refractive_index": 3.715, "r_pm_per_V": 0.32, "electrons_part_pm_per_V": 0.33, "ions_part_pm_per_V": -0.01, "clamped_permittivity_along_the_field": 10.2, "vibrations_that_give_most": [{"frequency_cm-1": 294, "part_pm_per_V": -0.03, "kinetic_energy": "62% on Mo and 38% on Se"}, {"frequency_cm-1": 350, "part_pm_per_V": 0.03, "kinetic_energy": "74% on S and 26% on W"}]}, "r_pm_per_V": {"r22": 0.42}, "electrons_parts_pm_per_V": {"r22": 0.43}, "ions_parts_pm_per_V": {"r22": -0.01}, "refractive_indices_for_light_polarised": {"across c": 3.715, "along c": 2.259}}, "structure": {"cell": {"a": 3.21, "c": 19.655}, "sites": [["W", "2g", 0, 0, 0.327], ["Mo", "1c", "1/3", "2/3", 0], ["Se", "2g", 0, 0, 0.086], ["S", "2h", "1/3", "2/3", 0.2481], ["S", "2h", "1/3", "2/3", 0.4058]], "relaxed_in": "r²SCAN+rVV10", "starting_structure": "a calculated one from the Alexandria database"}, "ground_state": {"method": "r²SCAN+rVV10", "program": "dft", "energy_above_hull_meV_per_atom": 20, "magnetic_order": "none"}, "notes_on_the_results": {"notes": ["The electrons' response keeps r²SCAN's own gap, which is about 1.3 eV on its k-mesh, though a mesh can miss the band edges. The cell is clamped, as above its acoustic resonances, so the part that a piezoelectric strain adds is left out.", "The product n³r is largest for about the same light and field as r.", "The remaining notes are on the crystal's structure and ground state.", "In a separate calculation of its elastic constants at 0 K, a strain lowered the structure's energy, so it came out mechanically unstable. These values are for it undistorted."]}, "run_times": {"this_property": ["r²SCAN DFPT Raman tensors and χ⁽²⁾ with their ground state (9 atoms, 98 k-points, 288-point k-mesh for the density and further k-points of its own for the field's response): 86 s on 16 vCPUs (AMD EPYC).", "r²SCAN+rVV10 finite-difference Γ-point phonons with their ground state (9 atoms, 200 k-points): 46 s on 16 vCPUs (AMD EPYC).", "r²SCAN DFPT permittivity and Born charges with their ground state (9 atoms, 200 k-points, further k-points of its own for the field's response): 25 s on 16 vCPUs (AMD EPYC).", "Together these used 42 vCPU-minutes."]}}